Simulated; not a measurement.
{"formula": "LaMoMnSi2", "space_group": "I-4m2", "property": "Bader charges", "method": {"name": "r²SCAN, with Bader's analysis of the density", "program": "our DFT code", "known_error": "In our tests on over 100 crystals, our DFT code's and VASP's mean charges of an element differed by 0.01 e in the median, and by about 0.3 e at most, in perchlorates, where our DFT code's match a calculation with all the electrons."}, "notes": ["A Bader charge is not an oxidation state: in a salt it's usually smaller, and in an alloy it also counts how the atoms share the space.", "Our own script averages the atoms' charges, and gives any maximum of the density on a bond between two like atoms of a non-metal or metalloid to those atoms.", "Electrons between the atoms, as in an electride, count as an atom's unless the density has a maximum there.", "The remaining notes are on the crystal's structure and ground state.", "r²SCAN can give a metal moments that are too large, or that the real one lacks, and can choose the wrong order."], "values": {"mean_charges_e": {"La": 1.47, "Mo": 0.1, "Mn": 0.36, "Si": -0.96}, "mean_basin_volumes_Å3": {"La": 21.0, "Mo": 18.5, "Mn": 13.7, "Si": 20.1}}, "structure": {"cell": {"a": 4.088, "c": 11.171}, "sites": [["La", "2a", 0, 0, 0], ["Mo", "2c", 0, 0.5, 0.25], ["Mn", "2d", 0, 0.5, 0.75], ["Si", "4e", 0, 0, 0.3817]], "relaxed_in": "r²SCAN", "starting_structure": "a calculated one from the Alexandria database"}, "ground_state": {"method": "r²SCAN", "program": "our DFT code", "energy_above_hull_meV_per_atom": 65, "magnetic_order": "ferrimagnetic"}, "run_times": {"this_property": ["Our DFT code, r²SCAN single point with Bader charges (5 atoms, 864 k-points, spin-polarised): 64 s on 4 vCPUs (Intel Xeon)."]}}